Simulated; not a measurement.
{"material": "amorphous Ta₅₄Ti₃₆Bi₁₀ oxide", "nominal_atomic_percent": {"Bi": 3.11, "O": 68.94, "Ta": 16.77, "Ti": 11.18}, "how_its_cells_were_made": "The learned potential PET-MAD-S 1.6 cooled 6 melts of about 100 atoms (starting temperature 4000 to 4400 K) at 87 to 97 K/ps, with its pressure corrected to DFT's, to 45% of their starting temperature, and then to 300 K in a few ps. VASP, in r²SCAN+rVV10 without spin, then relaxed each glass's atoms and volume at 0 K. Springs kept the hot anions from pairing. So fast a quench leaves more disorder than a real glass has, and the composition may really crystallise or unmix.", "cell": "Number 6 of 6. One cell's values scatter about the glass's.", "atoms_in_the_cell": {"Bi": 3, "O": 69, "Ta": 17, "Ti": 11}, "structure": {"method": "A learned potential's quench, last relaxed in r²SCAN+rVV10 by our DFT code.", "cubic_cell_side_angstrom": 10.856, "positions_angstrom": {"Bi": [[7.35, 2.69, 8.23], [1.31, 1.36, 3.12], [1.46, 6.03, 5.03]], "O": [[4.33, 7.23, 3.94], [5.28, 9.54, 8.99], [8.25, 8.1, 3.94], [0.92, 8.74, 2.56], [10.84, 0.1, 9.68], [4.25, 2.62, 0.27], [0.61, 7.38, 8.31], [10.58, 4.7, 0.96], [5.07, 4.62, 1.84], [1.49, 2.79, 0.88], [8.1, 4.59, 2.65], [1.68, 10.71, 4.62], [1.43, 9.61, 7.96], [10.7, 4.22, 3.83], [4.81, 3.96, 4.46], [9.31, 7.06, 1.71], [0.92, 0.96, 6.77], [8.14, 5.34, 8.06], [5.22, 5.06, 9.43], [7.98, 10.74, 4.68], [6.82, 8.78, 10.72], [10.69, 5.55, 6.38], [2.86, 9.73, 10.44], [3.11, 2.69, 2.9], [9.88, 2.25, 10.55], [3.24, 3.66, 8.06], [8.94, 7.61, 6.66], [10.22, 9.35, 4.76], [1.52, 8.09, 5.82], [7.38, 9.55, 7.72], [1.0, 2.43, 8.79], [9.92, 10.21, 7.06], [8.41, 4.47, 5.62], [3.63, 1.89, 6.27], [9.37, 7.49, 9.46], [6.54, 1.56, 6.6], [5.94, 4.02, 6.76], [3.91, 8.9, 6.73], [5.89, 6.81, 7.44], [5.79, 9.33, 2.91], [7.65, 0.64, 0.23], [4.92, 6.9, 0.37], [9.18, 1.24, 2.25], [6.55, 5.99, 4.81], [6.47, 8.79, 5.59], [2.66, 6.1, 7.24], [3.54, 7.49, 9.15], [10.65, 6.69, 3.71], [6.25, 6.54, 2.45], [0.58, 0.2, 1.32], [9.64, 2.75, 7.37], [6.01, 1.19, 9.34], [5.98, 1.5, 2.08], [9.2, 9.47, 1.6], [0.59, 8.64, 10.8], [2.37, 4.78, 10.34], [2.69, 5.46, 2.17], [10.57, 4.88, 9.12], [1.24, 3.49, 5.95], [2.93, 0.06, 2.24], [8.46, 0.83, 8.58], [6.92, 2.77, 4.11], [3.39, 8.35, 1.55], [4.96, 0.76, 4.31], [5.08, 10.46, 0.61], [7.59, 6.28, 10.8], [6.84, 3.48, 0.05], [9.68, 1.97, 4.8], [8.98, 9.68, 10.06]], "Ta": [[10.38, 1.07, 8.11], [9.83, 6.25, 8.0], [0.34, 3.52, 10.32], [9.56, 0.31, 0.61], [4.44, 8.79, 10.63], [4.12, 6.68, 2.19], [3.44, 5.28, 8.89], [5.28, 2.27, 5.44], [7.12, 10.4, 9.49], [5.67, 8.6, 7.29], [3.12, 3.64, 1.35], [10.06, 3.63, 5.63], [2.41, 8.04, 7.61], [6.28, 4.58, 3.47], [4.84, 0.07, 2.53], [9.81, 5.32, 2.49], [6.44, 7.85, 3.88]], "Ti": [[8.25, 1.37, 3.84], [0.78, 9.95, 5.89], [8.47, 7.98, 0.21], [6.98, 5.41, 6.62], [8.61, 9.23, 5.92], [2.13, 2.48, 7.11], [5.98, 1.91, 0.26], [1.78, 9.59, 1.16], [10.08, 8.42, 3.03], [10.76, 8.98, 9.26], [6.19, 5.28, 0.14]]}}, "density": {"method": "The volume that VASP's r²SCAN+rVV10 gave after the learned potential's quench.", "known_error": "It was 4% from the measured density (root mean square) in 45 oxide glasses and dense films.", "g_per_cm3": 6.92}, "thermal_conductivity": {"method": "Calculated by the harmonic theory of Allen and Feldman, in r²SCAN+rVV10 without spin, by our plane-wave PAW DFT code. That relaxed the cell's atoms again at its volume, to 0.003 eV/Å, and found its force constants by perturbation theory, at 500 eV and Γ. They were interpolated to 4×4×4 wavevectors, with the long-ranged forces of the Born charges. A mode's diffusivity sums its couplings to the others by the heat flux, and we gave that sum's delta function a Gaussian's standard deviation of 1.1 meV, which is four spacings of the lower half of the modes. The modes have Bose–Einstein statistics, and the structure is frozen at every temperature. Anharmonicity, the long free paths of sound waves, any electrons' heat and a film's interfaces are left out.", "known_error": "It usually reads low, and it failed its check on films. For about 55 bulk oxide glasses at room temperature, it gave a median 0.8 of the measured value, and 0.65 to 1.1 for eight in ten. About a quarter of those were measured as diffusivities, which we multiplied by our own heat capacities. For 19 oxide and nitride films the median was 0.8 too, but that range was 0.5 to 1.6, and it predicted the changes between one laboratory's films no better than assuming none. In–Zn and In–Ga–Zn oxides read 0.45 to 0.75, and no oxide of Hf or Zr could be checked. Other temperatures are nearly unchecked, and the cold values can be much lower still, as Si₃N₄'s was at 100 K.", "at_300_k_w_per_m_k": 0.792, "along_x_y_and_z_at_300_k_w_per_m_k": [0.763, 0.831, 0.781], "by_temperature_w_per_m_k": {"100 K": 0.375, "150 K": 0.53, "200 K": 0.645, "250 K": 0.73, "300 K": 0.792, "400 K": 0.872, "500 K": 0.918, "600 K": 0.946}}, "dielectric_response": {"method": "Perturbation theory in r²SCAN+rVV10 by our DFT code, on a shifted 2×2×2 mesh, with the ions' part from the harmonic modes at Γ. One soft mode can dominate that part in a cell.", "known_error": "These weren't themselves checked against measurements. In 356 oxide cells both constants were a median 2% above those of a method in VASP, whose static constant erred by about 25% against measured oxides. That one was 1.6 to 1.8 times too high for five of nine films with much La or Zr, and only 0.4 to 0.6 of the four highest measured constants, those of Nb₂O₅, SrTa₂O₆, LaLuO₃ and a bismuth borate.", "electronic_dielectric_constant": 4.94, "static_dielectric_constant": 32.2, "mean_born_charges_e": {"Bi": 4.55, "O": -2.6, "Ta": 6.38, "Ti": 5.22}}, "run_times": ["r²SCAN+rVV10 relaxation, perturbation theory with a field and Allen–Feldman sums in our DFT code (100 atoms): 547 s on 16 vCPUs (AMD EPYC)."]}